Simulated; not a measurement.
{"material": "amorphous Al₀.₇Y₀.₃O₁.₅ on monolayer WSe₂", "family": "amorphous insulators on monolayer channels", "design": {"channel": "WSe2", "host": "Al", "guest": "Y", "share": 0.3, "nitrogen": 0}, "what": "one periodic stack of amorphous Al₀.₇Y₀.₃O₁.₅ and monolayer WSe₂, with two interfaces", "formula": "Al38W12Y16H8O85Se24", "method": "A stack is periodic, with one perfect trigonal prismatic sheet of 12 formula units between the two faces of a film of the insulator. The film was melted and quenched alone by the learned potential PET-MAD, with every mass set to 25 u, and four hydrogens on each face, which extra anions balance (two H₂O in an oxide). Restraints kept it within 21 Å, the anions apart, and each hydrogen on an anion near its face. That potential, with D3's dispersion, laid the sheet on the film and set the stack's height. Then r²SCAN+rVV10 relaxed its atoms for up to about eight steps at Γ, and r²SCAN at one other k-point lined up the sheet and the film's middle by the potentials at their atoms. The insulator's edges are medians over 6 cells of the glass alone, which PET-MAD quenched and r²SCAN relaxed. They are from PBE0 with 1/ε∞ of exact exchange, in one snapshot of PET-MAD's zero-point and 300 K vibrations. The sheet is cut from the 2H crystal, as r²SCAN+rVV10 relaxes that. Its edges are the free sheet's in HSE06, each moved as spin–orbit coupling moves r²SCAN's. The code is our DFT code, but for the crystal, the spin–orbit shifts and the glass's ε∞, which are VASP's.", "check_against_measurements": {"summary": "This method failed its check, against 20 barriers for holes by photoemission on MoS₂ and WS₂ of one or more layers. A change of insulator was 1.31 eV off (root mean square), where 0.5 was allowed and predicting no change gives 1.28. The values were 1.0 eV off, and the worst, one each of TiO₂ and ZnO, 2.5 eV. Three changes of channel on silica were 0.95 eV off, against 0.57. Six conduction edges by internal photoemission were from 0.4 eV too low to 1.4 eV too high. These figures are from before hydrogen was tethered to the anions in the melt. The channel's gap, which the barrier for electrons subtracts, is unchecked, as are the density, the permittivity and the bonds.", "properties": {}}, "caveats": ["The barriers rest on the dipoles of the film's faces, which the potential and the assumed amount of hydrogen set, and the standard errors leave that out. The potential feels no long-range field, and nothing keeps a film unpolarised. So a stack's barriers are for the film's middle, between faces whose own can differ by 2 eV. An insulator that is grown on a sheet may meet it quite differently, and its screening of the sheet's gap isn't included.", "A stack has a gap if r²SCAN gives it over 0.3 eV at its one k-point. The others are averaged in, and the mean is unsound if they are the majority.", "By our own rule, a cell is partly crystallised if its cations' strongest Bragg peak is over half a perfect crystal's. Glassy ones have 0.15 to 0.4 of it, and some lie between.", "The hybrid's gaps of these glasses can miss those of real films by about 2 eV either way. Silica's is 9.9 eV against a measured 8.9 (Afanas'ev and Stesmans, 2000).", "The quick quench leaves defects in some films, such as molecules of water, or silicon with under four anions."], "this_stack": {"electron_barrier_ev": 2.147, "hole_barrier_ev": 2.664, "r2scan_gap_at_one_k_point_ev": 2.234}, "mean_of_all_stacks": {"electron_barrier_ev": 1.811, "hole_barrier_ev": 3.004, "percent_with_a_gap": 100.0}, "partly_crystallised": false, "strongest_bragg_peak_of_the_cations": 0.24, "closest_pair_across_without_hydrogen": {"atoms": "Se–O", "angstrom": 2.77}, "hydrogens_on_no_anion": 0, "oxygens_with_two_or_more_hydrogens": 1, "quench_ps": 13.8, "structure_from_learned_potential": {"lattice_angstrom": [[11.424, 0.0, 0.0], [-5.712, 9.894, 0.0], [0.0, 0.0, 24.86]], "sites_fractional": [["W", 0.1893, 0.6725, 0.0616], ["Se", 0.8558, 0.3395, 0.9947], ["Se", 0.8563, 0.3404, 0.1285], ["W", 0.3559, 0.0064, 0.0621], ["Se", 0.0228, 0.6732, 0.9945], ["Se", 0.0227, 0.6724, 0.1281], ["W", 0.1882, 0.1719, 0.0618], ["Se", 0.8564, 0.8401, 0.9943], ["Se", 0.8552, 0.8395, 0.129], ["W", 0.356, 0.5082, 0.062], ["Se", 0.023, 0.1722, 0.9949], ["Se", 0.0224, 0.173, 0.1287], ["W", 0.5244, 0.8402, 0.0612], ["Se", 0.189, 0.506, 0.9945], ["Se", 0.1882, 0.506, 0.1288], ["W", 0.5231, 0.341, 0.062], ["Se", 0.1882, 0.0045, 0.9957], ["Se", 0.1884, 0.0058, 0.129], ["W", 0.6899, 0.6743, 0.0615], ["Se", 0.3555, 0.3418, 0.9964], ["Se", 0.3552, 0.3392, 0.1277], ["W", 0.8557, 0.0057, 0.0617], ["Se", 0.5226, 0.6728, 0.9944], ["Se", 0.5234, 0.6737, 0.1283], ["W", 0.6902, 0.1731, 0.0619], ["Se", 0.3561, 0.8399, 0.9948], ["Se", 0.3576, 0.8396, 0.1279], ["W", 0.8559, 0.5063, 0.0614], ["Se", 0.5227, 0.1732, 0.9957], ["Se", 0.5235, 0.1746, 0.1282], ["W", 0.021, 0.8386, 0.0621], ["Se", 0.6893, 0.5068, 0.9948], ["Se", 0.6898, 0.5077, 0.1285], ["W", 0.0222, 0.3391, 0.0615], ["Se", 0.6903, 0.0072, 0.9945], ["Se", 0.6894, 0.006, 0.1288], ["Al", 0.3333, 0.2597, 0.5461], ["O", 0.0739, 0.669, 0.3386], ["O", 0.203, 0.7163, 0.2368], ["O", 0.1504, 0.0251, 0.4413], ["O", 0.2953, 0.2507, 0.3838], ["Al", 0.9796, 0.8905, 0.8206], ["Al", 0.375, 0.3164, 0.84], ["Y", 0.6472, 0.1464, 0.6916], ["Y", 0.7965, 0.7227, 0.7245], ["Al", 0.3565, 0.7312, 0.7575], ["Al", 0.2097, 0.6825, 0.378], ["O", 0.4809, 0.7, 0.257], ["O", 0.9555, 0.9501, 0.5464], ["Al", 0.6603, 0.3052, 0.3922], ["O", 0.5454, 0.0052, 0.3184], ["O", 0.9867, 0.0147, 0.358], ["O", 0.7157, 0.0964, 0.8085], ["Al", 0.6022, 0.7997, 0.6775], ["O", 0.8616, 0.7507, 0.3742], ["O", 0.0897, 0.4689, 0.6775], ["Y", 0.4364, 0.3634, 0.3124], ["O", 0.8669, 0.711, 0.8123], ["O", 0.8234, 0.908, 0.8374], ["O", 0.3895, 0.4693, 0.6726], ["O", 0.359, 0.0129, 0.4767], ["Al", 0.5402, 0.0829, 0.4639], ["O", 0.9333, 0.4232, 0.8151], ["O", 0.3779, 0.0505, 0.2469], ["Y", 0.7856, 0.5573, 0.3358], ["O", 0.2903, 0.0151, 0.3408], ["O", 0.7664, 0.6259, 0.5171], ["O", 0.1913, 0.6621, 0.8612], ["O", 0.0219, 0.0757, 0.6549], ["O", 0.5891, 0.669, 0.7281], ["O", 0.6337, 0.4432, 0.4062], ["O", 0.7959, 0.3476, 0.6482], ["Al", 0.2686, 0.4197, 0.3974], ["O", 0.225, 0.3271, 0.8512], ["O", 0.4666, 0.4087, 0.5738], ["O", 0.6673, 0.9786, 0.6504], ["Al", 0.0703, 0.7113, 0.2695], ["O", 0.7189, 0.2275, 0.4438], ["O", 0.4375, 0.381, 0.7696], ["Y", 0.3107, 0.5913, 0.6326], ["Al", 0.6514, 0.8777, 0.4708], ["O", 0.9842, 0.1428, 0.7885], ["Al", 0.1318, 0.1726, 0.3474], ["O", 0.1453, 0.8646, 0.836], ["O", 0.2105, 0.1745, 0.2843], ["Y", 0.4029, 0.8309, 0.2561], ["Al", 0.4364, 0.5202, 0.741], ["O", 0.4272, 0.8706, 0.8022], ["O", 0.526, 0.1517, 0.7609], ["Al", 0.3714, 0.1169, 0.6447], ["Y", 0.0014, 0.0689, 0.4739], ["Al", 0.8408, 0.018, 0.6725], ["Al", 0.3314, 0.1376, 0.4351], ["O", 0.1547, 0.212, 0.5454], ["O", 0.664, 0.2339, 0.8633], ["Y", 0.1498, 0.4646, 0.8324], ["O", 0.9598, 0.2842, 0.5894], ["O", 0.7818, 0.8342, 0.6501], ["O", 0.0852, 0.7699, 0.53], ["O", 0.932, 0.6047, 0.7073], ["Al", 0.5349, 0.8889, 0.3662], ["Y", 0.9639, 0.3811, 0.4168], ["O", 0.5611, 0.7015, 0.4833], ["Al", 0.0852, 0.7623, 0.6019], ["Al", 0.2236, 0.0284, 0.2769], ["Al", 0.8309, 0.2597, 0.8429], ["O", 0.0002, 0.9067, 0.7486], ["O", 0.1864, 0.7162, 0.6376], ["Y", 0.5209, 0.9283, 0.5822], ["Al", 0.2469, 0.0439, 0.8589], ["Al", 0.0859, 0.0427, 0.5925], ["O", 0.3697, 0.7643, 0.3484], ["O", 0.0794, 0.0334, 0.8644], ["O", 0.8632, 0.18, 0.6938], ["O", 0.1859, 0.7725, 0.4298], ["Y", 0.8018, 0.2638, 0.5289], ["Al", 0.2884, 0.8359, 0.8469], ["O", 0.804, 0.9319, 0.4372], ["O", 0.8271, 0.398, 0.3641], ["O", 0.4306, 0.7625, 0.6948], ["Y", 0.5565, 0.4899, 0.4776], ["O", 0.2201, 0.4922, 0.5552], ["O", 0.4001, 0.5203, 0.3518], ["Al", 0.82, 0.8784, 0.3729], ["O", 0.0815, 0.8704, 0.2773], ["O", 0.4095, 0.2618, 0.4859], ["Al", 0.0925, 0.3266, 0.5445], ["Al", 0.5105, 0.4324, 0.6429], ["O", 0.3914, 0.0074, 0.8687], ["O", 0.5546, 0.9366, 0.4349], ["Al", 0.8205, 0.5122, 0.6514], ["Al", 0.8152, 0.0232, 0.7892], ["O", 0.5695, 0.2768, 0.3187], ["O", 0.1804, 0.6845, 0.7535], ["Al", 0.9125, 0.6128, 0.5241], ["O", 0.3428, 0.7951, 0.5296], ["O", 0.4867, 0.279, 0.6736], ["Al", 0.4691, 0.1023, 0.3314], ["O", 0.6186, 0.567, 0.2998], ["O", 0.9138, 0.4746, 0.494], ["Y", 0.3363, 0.6211, 0.4885], ["Y", 0.7368, 0.7809, 0.5653], ["O", 0.3331, 0.5693, 0.7773], ["O", 0.9239, 0.6074, 0.5973], ["O", 0.3143, 0.1563, 0.8052], ["Al", 0.0941, 0.6207, 0.6931], ["O", 0.326, 0.1894, 0.9035], ["Y", 0.0034, 0.6378, 0.8079], ["O", 0.9668, 0.2557, 0.8769], ["Al", 0.0953, 0.9944, 0.6944], ["O", 0.5373, 0.42, 0.8681], ["Al", 0.4092, 0.215, 0.7448], ["O", 0.3417, 0.4462, 0.4614], ["O", 0.3704, 0.4472, 0.2385], ["O", 0.4691, 0.043, 0.6396], ["Al", 0.5378, 0.0704, 0.8208], ["O", 0.0829, 0.898, 0.6336], ["O", 0.2754, 0.1173, 0.5901], ["O", 0.194, 0.5399, 0.4134], ["O", 0.5281, 0.7257, 0.6077], ["O", 0.0993, 0.2979, 0.3738], ["O", 0.8976, 0.5938, 0.2547], ["O", 0.7549, 0.9229, 0.733], ["O", 0.4941, 0.1508, 0.4039], ["O", 0.2697, 0.085, 0.7029], ["O", 0.9839, 0.2618, 0.4862], ["O", 0.6438, 0.8178, 0.3511], ["O", 0.6859, 0.5415, 0.6571], ["O", 0.5931, 0.1118, 0.5325], ["Al", 0.2426, 0.8469, 0.4931], ["O", 0.7006, 0.9451, 0.5345], ["Y", 0.0857, 0.8663, 0.3771], ["Al", 0.5353, 0.6568, 0.3153], ["Al", 0.9442, 0.325, 0.6557], ["Al", 0.0608, 0.1777, 0.851], ["H", 0.8565, 0.6035, 0.2225], ["H", 0.4074, 0.5503, 0.2402], ["H", 0.4222, 0.1035, 0.2152], ["H", 0.275, 0.4035, 0.2314], ["H", 0.4093, 0.1984, 0.9168], ["H", 0.7471, 0.819, 0.8431], ["H", 0.5435, 0.4403, 0.9058], ["H", 0.64, 0.3039, 0.8686]]}, "structure_after_r2scan": {"lattice_angstrom": [[11.424, 0.0, 0.0], [-5.712, 9.894, 0.0], [0.0, 0.0, 24.86]], "sites_fractional": [["W", 0.203, 0.6701, 0.0624], ["Se", 0.8709, 0.3375, 0.9945], ["Se", 0.8706, 0.3371, 0.1291], ["W", 0.3699, 0.004, 0.0623], ["Se", 0.0371, 0.6705, 0.9947], ["Se", 0.0364, 0.6696, 0.1291], ["W", 0.2037, 0.1702, 0.0621], ["Se", 0.8707, 0.8373, 0.9946], ["Se", 0.8699, 0.8374, 0.1295], ["W", 0.3707, 0.5059, 0.0632], ["Se", 0.0385, 0.1708, 0.9947], ["Se", 0.0374, 0.1709, 0.1293], ["W", 0.5392, 0.8379, 0.0617], ["Se", 0.2042, 0.5045, 0.9949], ["Se", 0.2025, 0.504, 0.1299], ["W", 0.5371, 0.3381, 0.0621], ["Se", 0.2019, 0.0016, 0.9956], ["Se", 0.2025, 0.0032, 0.1297], ["W", 0.7039, 0.6712, 0.0619], ["Se", 0.3699, 0.341, 0.9965], ["Se", 0.3705, 0.3363, 0.1291], ["W", 0.871, 0.0044, 0.0618], ["Se", 0.5369, 0.6702, 0.9947], ["Se", 0.5389, 0.6719, 0.1296], ["W", 0.7045, 0.1707, 0.0617], ["Se", 0.3703, 0.8371, 0.9952], ["Se", 0.3725, 0.8377, 0.1286], ["W", 0.8705, 0.5037, 0.0619], ["Se", 0.5365, 0.1705, 0.9952], ["Se", 0.538, 0.1715, 0.1288], ["W", 0.0359, 0.8359, 0.0625], ["Se", 0.7041, 0.5044, 0.9948], ["Se", 0.7041, 0.5047, 0.1291], ["W", 0.0373, 0.3373, 0.0618], ["Se", 0.7049, 0.0046, 0.9941], ["Se", 0.7047, 0.0046, 0.1292], ["Al", 0.3299, 0.2603, 0.5454], ["O", 0.0713, 0.6706, 0.3382], ["O", 0.2, 0.7187, 0.2358], ["O", 0.1457, 0.0276, 0.4404], ["O", 0.2904, 0.254, 0.3839], ["Al", 0.9788, 0.8906, 0.8204], ["Al", 0.3724, 0.317, 0.8398], ["Y", 0.6438, 0.1479, 0.6908], ["Y", 0.7926, 0.7237, 0.7246], ["Al", 0.3537, 0.7321, 0.7568], ["Al", 0.205, 0.6824, 0.3784], ["O", 0.4757, 0.701, 0.2569], ["O", 0.9519, 0.9501, 0.5465], ["Al", 0.6561, 0.3063, 0.3918], ["O", 0.5416, 0.0063, 0.3189], ["O", 0.9812, 0.014, 0.3561], ["O", 0.712, 0.0936, 0.8104], ["Al", 0.599, 0.8004, 0.6772], ["O", 0.8571, 0.7509, 0.3739], ["O", 0.0866, 0.4697, 0.6771], ["Y", 0.4316, 0.3642, 0.3127], ["O", 0.8651, 0.7112, 0.8119], ["O", 0.8219, 0.9073, 0.8375], ["O", 0.3854, 0.4696, 0.6721], ["O", 0.3549, 0.0128, 0.4757], ["Al", 0.5366, 0.0838, 0.4633], ["O", 0.9317, 0.4211, 0.8155], ["O", 0.3778, 0.055, 0.2496], ["Y", 0.7798, 0.557, 0.3351], ["O", 0.2856, 0.0193, 0.3421], ["O", 0.7617, 0.6267, 0.5165], ["O", 0.1883, 0.6622, 0.8608], ["O", 0.0192, 0.0774, 0.655], ["O", 0.5851, 0.6693, 0.7278], ["O", 0.6279, 0.4436, 0.4055], ["O", 0.793, 0.3491, 0.6471], ["Al", 0.264, 0.4179, 0.3977], ["O", 0.2226, 0.3274, 0.8517], ["O", 0.4636, 0.4086, 0.5735], ["O", 0.6645, 0.9796, 0.6502], ["Al", 0.0669, 0.7122, 0.2691], ["O", 0.715, 0.2286, 0.4433], ["O", 0.4343, 0.3812, 0.7692], ["Y", 0.3078, 0.593, 0.6317], ["Al", 0.6484, 0.8781, 0.4705], ["O", 0.9806, 0.1446, 0.7896], ["Al", 0.1265, 0.1728, 0.3473], ["O", 0.1421, 0.8651, 0.8357], ["O", 0.2071, 0.1764, 0.2843], ["Y", 0.3983, 0.8314, 0.2574], ["Al", 0.4322, 0.5201, 0.7405], ["O", 0.4242, 0.8707, 0.8016], ["O", 0.5242, 0.1525, 0.761], ["Al", 0.3682, 0.1175, 0.6443], ["Y", 0.9962, 0.0689, 0.4745], ["Al", 0.8381, 0.0197, 0.6727], ["Al", 0.3272, 0.1374, 0.4344], ["O", 0.1507, 0.2124, 0.5453], ["O", 0.6625, 0.2341, 0.8637], ["Y", 0.1477, 0.4648, 0.8317], ["O", 0.9564, 0.284, 0.5892], ["O", 0.7788, 0.8356, 0.6502], ["O", 0.0812, 0.7712, 0.5299], ["O", 0.9279, 0.6037, 0.7073], ["Al", 0.5312, 0.8896, 0.3664], ["Y", 0.959, 0.3801, 0.416], ["O", 0.5572, 0.7021, 0.4825], ["Al", 0.0814, 0.7636, 0.6018], ["Al", 0.2197, 0.0305, 0.2776], ["Al", 0.8286, 0.2578, 0.8437], ["O", 0.9973, 0.9088, 0.7484], ["O", 0.1818, 0.7163, 0.6371], ["Y", 0.519, 0.9292, 0.5819], ["Al", 0.245, 0.0446, 0.8588], ["Al", 0.0824, 0.0438, 0.5923], ["O", 0.3653, 0.7655, 0.3491], ["O", 0.0779, 0.0343, 0.8644], ["O", 0.8593, 0.1816, 0.6939], ["O", 0.1807, 0.7725, 0.43], ["Y", 0.7979, 0.2655, 0.529], ["Al", 0.2847, 0.8355, 0.8457], ["O", 0.8006, 0.9326, 0.4364], ["O", 0.8229, 0.4003, 0.3641], ["O", 0.4276, 0.7638, 0.6941], ["Y", 0.5522, 0.4917, 0.4769], ["O", 0.2167, 0.4929, 0.5548], ["O", 0.3957, 0.5214, 0.3522], ["Al", 0.8158, 0.8788, 0.3722], ["O", 0.0797, 0.8717, 0.2769], ["O", 0.4064, 0.2622, 0.4851], ["Al", 0.0889, 0.3275, 0.5442], ["Al", 0.5065, 0.4326, 0.6426], ["O", 0.3878, 0.0061, 0.8685], ["O", 0.5515, 0.9374, 0.4349], ["Al", 0.8162, 0.5131, 0.6512], ["Al", 0.8124, 0.0228, 0.7896], ["O", 0.5663, 0.2785, 0.3183], ["O", 0.1775, 0.6851, 0.753], ["Al", 0.9081, 0.614, 0.5241], ["O", 0.3393, 0.7959, 0.5298], ["O", 0.4832, 0.2795, 0.6735], ["Al", 0.4647, 0.1037, 0.3303], ["O", 0.6126, 0.5664, 0.2992], ["O", 0.9082, 0.4751, 0.4941], ["Y", 0.3327, 0.6222, 0.488], ["Y", 0.7331, 0.7807, 0.5656], ["O", 0.3298, 0.5701, 0.7767], ["O", 0.9188, 0.6103, 0.5972], ["O", 0.312, 0.157, 0.8052], ["Al", 0.0905, 0.6211, 0.6928], ["O", 0.3272, 0.1903, 0.9036], ["Y", 0.9986, 0.6354, 0.8075], ["O", 0.9633, 0.2539, 0.8788], ["Al", 0.0928, 0.9958, 0.6943], ["O", 0.5348, 0.4232, 0.8675], ["Al", 0.4067, 0.2155, 0.7447], ["O", 0.3354, 0.4455, 0.462], ["O", 0.3597, 0.445, 0.2387], ["O", 0.4669, 0.0447, 0.6389], ["Al", 0.5354, 0.0697, 0.8208], ["O", 0.0796, 0.8994, 0.6336], ["O", 0.2721, 0.1182, 0.5896], ["O", 0.189, 0.5396, 0.4133], ["O", 0.5251, 0.726, 0.6073], ["O", 0.0937, 0.2979, 0.3737], ["O", 0.8946, 0.5945, 0.2548], ["O", 0.7519, 0.9241, 0.7332], ["O", 0.4906, 0.1522, 0.4034], ["O", 0.2673, 0.0851, 0.7028], ["O", 0.9799, 0.2628, 0.486], ["O", 0.6393, 0.8181, 0.3506], ["O", 0.6815, 0.542, 0.6575], ["O", 0.5898, 0.1123, 0.5318], ["Al", 0.239, 0.8475, 0.4932], ["O", 0.6978, 0.945, 0.5342], ["Y", 0.0807, 0.8656, 0.3771], ["Al", 0.53, 0.6569, 0.3149], ["Al", 0.9409, 0.3258, 0.6553], ["Al", 0.0579, 0.1783, 0.852], ["H", 0.8514, 0.5992, 0.2223], ["H", 0.3961, 0.5469, 0.2395], ["H", 0.4268, 0.1123, 0.2195], ["H", 0.2629, 0.4, 0.2347], ["H", 0.4112, 0.1977, 0.9153], ["H", 0.7455, 0.8182, 0.843], ["H", 0.5406, 0.4408, 0.9054], ["H", 0.6403, 0.3052, 0.8689]]}, "definitions": "The barrier for holes is the channel's valence edge less the insulator's, and that for electrons is the insulator's conduction edge less the channel's. By our own rule, the glass's valence edge passes over one filled level for every 20 anions, which in oxides usually puts it 0.2 to 0.7 eV under the highest, and with nitrogen can put it further. Its conduction edge passes over up to as many empty levels that are spread over fewer than ten atoms.", "run_times": ["r²SCAN and HSE06 on the channel in our DFT code, 2 runs (3 to 12 atoms): 24 to 45 s each on 16 vCPUs (AMD EPYC, Intel Xeon).", "melt, quench and vibrations of the glass with PET-MAD, 6 runs (115 atoms): 1,015 to 2,264 s each on 4 vCPUs (AMD EPYC, Intel Xeon).", "r²SCAN relaxation of the glass in our DFT code, 6 runs (115 atoms): 102 to 998 s each on 16 vCPUs (AMD EPYC, Intel Xeon).", "levels of the glass in our DFT code, once with HSE06 and twice with dielectric-dependent PBE0, 6 runs (115 atoms): 194 to 282 s each on 16 vCPUs (AMD EPYC, Intel Xeon).", "melt and quench of the film with PET-MAD, 16 runs (147 atoms): 1,697 to 2,931 s each on 4 vCPUs (AMD EPYC).", "relaxation of the sheet on the film with PET-MAD and D3, 16 runs (183 atoms): 533 to 839 s each on 4 vCPUs (AMD EPYC).", "r²SCAN+rVV10 relaxation of the stack in our DFT code, 16 runs (183 atoms): 62 to 148 s each on 16 vCPUs (AMD EPYC, Intel Xeon)."]}